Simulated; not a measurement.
{"formula": "GeSbP", "space_group": "Pm", "property": "lattice thermal conductivity", "of": {"temperature_K": 600}, "method": {"name": "the phonons' Boltzmann equation with three-phonon, four-phonon and isotope scattering, and wave-like tunnelling between branches, on forces from r²SCAN+rVV10", "program": "The DFT code, phono3py 4.13 and FourPhonon 1.3, with our own scripts for the force constants", "known_error": "In our test of r²SCAN near 300 K on 44 crystals that are bonded in three dimensions, it lay typically 13% above single crystals' measured values and 50% above polycrystals', and one in ten was off by a factor of 2."}, "notes": ["Sb and P are ordered here on sites with like surroundings, over which a real sample may mix them at random. The conductivity is the ordered model's. Scattering by disorder is left out, so the disordered alloy's may be several times lower, above all where it mixes unlike masses.", "The conductivity is a mean over directions, for the perfect lattice as it is at 0 K, whether or not that survives to this temperature.", "The force constants were fitted to the forces in 244 randomly displaced supercells, with Born charges found by perturbation theory with r²SCAN.", "The strongest bonds set the cubic forces' share, which says little of a loosely held atom.", "The carriers' medians are weighted by the heat that each mode carries, and that of the free path needn't be the product of the other two. These medians follow whichever modes still carry the heat, so more scattering can raise them.", "The carriers' speed along a direction is only its part that way, and the figures that name no direction are of the mean.", "Branches are counted from the lowest at each wavevector.", "The phonons' mesh has 1,881 wavevectors, and a listed mode's share of the heat is that of all its equivalent wavevectors together. The modes nearest Γ also stand for the longer waves that the mesh misses, so their shares, and those of the lowest frequencies, depend on the mesh. The four-phonon rates are sampled at random, so the lifetime and share of a mode that is scattered mostly that way can be far off.", "Tunnelling between branches is in the conductivity, and is left out of the shares of the heat and of the medians.", "The grains' walls are taken to scatter every phonon. The values by axis within one grain include tunnelling.", "An element's sites are numbered in the order in which the structure lists them.", "Wavevectors q are in the reciprocal axes of the conventional cell.", "The values leave out spin–orbit coupling."], "caution": "The crystal's structure or ground state is in some doubt; see the notes after the results.", "values": {"conductivity_W_per_m_K": 4.9, "conductivity_by_axis_W_per_m_K": {"a": 3.3, "b": 8.4, "c": 2.7}, "principal_conductivities_W_per_m_K": [2.7, 3.4, 8.4], "isotopically_pure_conductivity_W_per_m_K": 5.0, "conductivity_in_100_nm_grains_W_per_m_K": 3.1, "conductivity_by_axis_within_one_100_nm_grain_W_per_m_K": {"a": 2.1, "b": 5.7, "c": 1.5}, "frequency_below_which_heat_is_carried_in_100_nm_grains_cm-1": {"50%": 59, "90%": 129}, "percent_of_heat_by_the_lowest_three_branches_in_100_nm_grains": 53, "lattice_thermal_diffusivity_mm2_per_s": 3.1, "isochoric_heat_capacity_MJ_per_m3_K": 1.59, "heat_carriers": {"median_free_path_nm": 38, "median_speed_km_per_s": 2.0, "median_lifetime_ps": 23, "percent_of_heat_capacity_that_carries_half_the_heat": 2.1}, "heat_carriers_along_the_best_direction": {"median_speed_km_per_s": 1.8, "median_lifetime_ps": 19, "percent_of_heat_capacity_that_carries_half_the_heat": 1.9}, "heat_carriers_along_the_worst_direction": {"median_speed_km_per_s": 1.4, "median_lifetime_ps": 34, "percent_of_heat_capacity_that_carries_half_the_heat": 0.37}, "frequency_below_which_heat_is_carried_cm-1": {"50%": 46, "90%": 121}, "percent_of_heat_by_frequency_cm-1": {"0 to 20": 14, "20 to 40": 26, "40 to 60": 25, "60 to 80": 7, "80 to 100": 6, "100 to 120": 11, "120 to 140": 6, "over 140": 4}, "percent_of_heat_by_branch": {"1": 14, "2": 26, "3": 27, "4": 2, "5": 10, "6": 11, "7 to 18": 11}, "modes_that_carry_the_most_heat": [{"branch": 3, "at": "q = (0, 1/19, 0)", "equivalent_wavevectors": 2, "frequency_cm-1": 22, "speed_km_per_s": 4.5, "lifetime_ps": 140, "percent_of_heat": 2.7}, {"branch": 3, "at": "q = (0, 1/19, 1/9)", "equivalent_wavevectors": 4, "frequency_cm-1": 27, "speed_km_per_s": 3.7, "lifetime_ps": 57, "percent_of_heat": 1.5}, {"branch": 3, "at": "q = (1/11, 1/19, 0)", "equivalent_wavevectors": 4, "frequency_cm-1": 26, "speed_km_per_s": 3.4, "lifetime_ps": 68, "percent_of_heat": 1.5}, {"branch": 2, "at": "q = (1/11, 0, 0)", "equivalent_wavevectors": 2, "frequency_cm-1": 12, "speed_km_per_s": 2.1, "lifetime_ps": 300, "percent_of_heat": 1.5}, {"branch": 2, "at": "q = (0, 0, 1/9)", "equivalent_wavevectors": 2, "frequency_cm-1": 12, "speed_km_per_s": 2.1, "lifetime_ps": 230, "percent_of_heat": 1.2}, {"branch": 3, "at": "q = (1/11, 0, 0)", "equivalent_wavevectors": 2, "frequency_cm-1": 21, "speed_km_per_s": 3.6, "lifetime_ps": 82, "percent_of_heat": 1.2}, {"branch": 1, "at": "q = (0, 0, 1/9)", "equivalent_wavevectors": 2, "frequency_cm-1": 10, "speed_km_per_s": 1.9, "lifetime_ps": 250, "percent_of_heat": 1.1}, {"branch": 1, "at": "q = (1/11, 0, 0)", "equivalent_wavevectors": 2, "frequency_cm-1": 9, "speed_km_per_s": 1.8, "lifetime_ps": 290, "percent_of_heat": 1.1}], "heat_capacity_weighted_anharmonic_linewidth_percent_of_frequency": 1.3, "cubic_forces_at_classical_thermal_displacements_percent_of_harmonic": 24, "four_phonon_percent_of_heat_carrying_phonons_scattering": 19, "tunnelling_percent_of_conductivity": 1}, "structure": {"cell": {"a": 5.907, "b": 3.759, "c": 7.012, "beta": 101.31}, "sites": [["Ge", "1a", 0, 0, 0], ["Ge", "1b", 0.4553, 0.5, 0.8095], ["Sb", "1a", 0.1297, 0, 0.3887], ["Sb", "1b", 0.4925, 0.5, 0.4339], ["P", "1a", 0.5991, 0, 0.0004], ["P", "1b", 0.0549, 0.5, 0.8091]], "relaxed_in": "r²SCAN+rVV10", "starting_structure": "a calculated one from the Alexandria database"}, "ground_state": {"method": "r²SCAN+rVV10", "program": "dft", "energy_above_hull_meV_per_atom": 82, "magnetic_order": "none"}, "notes_on_the_results": {"notes": ["The direction of the lowest principal value lies 8° from c.", "The conductivity would be 28% higher without four-phonon scattering, and 2% lower in the relaxation-time approximation.", "Our own correction for the longest sound waves, which phono3py's mesh samples poorly, gives 9% of the conductivity.", "By the fitted force constants, the lowest optical mode at Γ is 55 cm⁻¹, moving the atoms mostly along b, with 46% of its kinetic energy on Sb (23% on Sb2 and 23% on Sb1), 38% on Ge (20% on Ge1 and 18% on Ge2) and 16% on P; and the lowest mode of the waves that double the cell, at q = (1/2, 0, 0), is 31 cm⁻¹, with 70% of its kinetic energy on Sb (42% on Sb1 and 28% on Sb2) and 22% on Ge (13% on Ge1). Under 40 cm⁻¹ the fit can be off by tens of cm⁻¹, and can hide a weak instability. A mode can be low because its atoms are heavy, so these shares needn't show which atom is held most loosely.", "A separate calculation of its harmonic spectrum, by frozen waves, found no imaginary mode at its own wavevectors.", "The remaining notes are on the crystal's structure and ground state.", "In r²SCAN+rVV10, a gap as narrow as this crystal's is often half the real one, or less."]}, "run_times": {"this_property": ["Drawing of randomly displaced supercells: 1 s on 4 vCPUs (AMD EPYC).", "r²SCAN+rVV10 single point, 248 runs: from 5 s (18 atoms, 36 k-points) to 47 s (30 atoms, 42 k-points) on 16 vCPUs, summing to 60 min.", "r²SCAN DFPT permittivity and Born charges with their ground state (6 atoms, 252 k-points, further k-points of its own for the field's response): 90 s on 16 vCPUs (Intel Xeon).", "phono3py and FourPhonon, phonon Boltzmann transport with three-phonon scattering and randomly sampled four-phonon processes, after a fit of force constants to given forces (6 atoms, 1,881 three-phonon q-points): 5.2 min on 16 vCPUs (AMD EPYC).", "Together these used 18 vCPU-hours."]}}